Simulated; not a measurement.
{"formula": "Gd2Re2C3", "space_group": "C2/m", "property": "relaxed structure and formation energy", "method": {"name": "r²SCAN", "program": "our DFT code", "known_error": "On alloys and other crystals with few anions or none in our tests, it missed measured formation enthalpies by 0.05 eV per atom and volumes by 1.5% on average. Its competing phases and elements may have used any of our builds. Put on one zero, their energies agreed within 0.13 meV per atom in nine of ten, but about one magnetic run in fifty ended in another state."}, "notes": ["A learned potential took the relaxation's first steps, and DFT finished it. No distortion of lower symmetry was looked for, except any that an order of spins or orbitals brings, so the crystal may be unstable against one.", "The values with spin–orbit coupling rest on a further run, with no atom moved and the spins started along c. All the others leave it out. In our tests on six compounds, our DFT code and VASP differed by 0.01 eV per atom on average in the coupling's effect on the formation energy.", "The hull is built from a list of measured and predicted phases of these elements, in the same method. Most of those were relaxed by a learned potential and then loosely by DFT, which in a few left the potential's cell as it was.", "In our tests the cohesive energies of 22 transition metals missed by 0.4 eV per atom on average, and a compound carries its elements' errors in proportion.", "The states at the Fermi level are averaged over about 0.1 eV.", "A label such as C1 counts that element's sites, in the structure's order.", "Our list of phases has no other structure of this formula, so none was compared.", "r²SCAN can choose the wrong magnetic order in a metal."], "structure": {"cell": {"a": 11.878, "b": 3.31, "c": 5.734, "beta": 115.34}, "sites": [["Gd", "4i", 0.3924, 0, 0.1885], ["Re", "4i", 0.1579, 0, 0.3204], ["C", "2a", 0, 0, 0], ["C", "4i", 0.2498, 0, 0.7308]], "relaxed_in": "r²SCAN", "before_relaxation": {"source": "a guess, made by putting other elements into another crystal's structure, and relaxing or resizing it with learned potentials", "space_group": "C2/m", "cell": {"a": 11.829, "b": 3.323, "c": 5.757, "beta": 115.32}, "sites": [["Gd", "4i", 0.391, 0, 0.186], ["Re", "4i", 0.1578, 0, 0.3226], ["C", "2a", 0, 0, 0], ["C", "4i", 0.2484, 0, 0.7311]]}}, "values": {"formation_energy_eV_per_atom": -0.369, "energy_above_hull_meV_per_atom": 0, "cohesive_energy_eV_per_atom": 6.94, "band_gap_eV": 0.0, "states_at_fermi_level_per_eV_per_atom": 0.35, "unenhanced_sommerfeld_coefficient_mJ_per_K2_per_mol_of_atoms": 0.82, "density_g_per_cm3": 11.78, "volume_Å3_per_atom": 14.55, "magnetic_order": "antiferromagnetic", "kind_of_order_is_decided_in_this_method": true, "net_moment_μB_per_formula_unit": 0.0, "formation_energy_with_spin_orbit_eV_per_atom": -0.352, "band_gap_with_spin_orbit_eV": 0.0, "states_at_fermi_level_with_spin_orbit_per_eV_per_atom": 0.35, "dimensions_of_bonding": 3, "is_polar": false, "nearest_neighbours_Å": {"Re–C": 1.99, "Gd–C": 2.44}, "neighbours": {"Gd": "5 C (1 at 2.44, 2 at 2.54 and 2 at 2.59 Å), 7 Re (3 at 3.18, 2 at 3.35 and 2 at 3.53 Å) and 5 Gd (2 at 3.31, 1 at 3.39 and 2 at 3.55 Å)", "Re": "4 C (1 at 1.99, 2 at 2.07 and 1 at 2.13 Å), 4 Re (2 at 2.81 and 2 at 3.31 Å) and 7 Gd (3 at 3.18, 2 at 3.35 and 2 at 3.53 Å)", "C1": "2 Re at 1.99 Å (180° apart) and 4 Gd at 2.59 Å", "C2": "3 Re (2 at 2.07 and 1 at 2.13 Å) and 3 Gd (1 at 2.44 and 2 at 2.54 Å)"}, "lowest_mixture_of_other_formulas": [{"formula": "Gd12Re5C15", "space_group": "P-62m", "share_of_atoms": 0.653, "formation_energy_eV_per_atom": -0.442, "structure_is_by_analogy": true}, {"formula": "Re2C", "space_group": "P6_3/mmc", "share_of_atoms": 0.245, "formation_energy_eV_per_atom": -0.085, "structure_is_from": "the Materials Project"}, {"formula": "Gd2ReC2", "space_group": "Pnma", "share_of_atoms": 0.102, "formation_energy_eV_per_atom": -0.473, "structure_is_from": "the Materials Project"}], "energy_above_that_mixture_meV_per_atom": -11}, "notes_on_the_results": {"notes": ["Through its 5 C, Gd shares edges with 5 Gd and 3 Re, and corners with 2 Gd (Gd–C–Gd 180°) and 7 Re. Through its 4 C, Re shares edges with 3 Gd and 2 Re, and corners with 7 Gd and 3 Re (Re–C–Re 106 to 180°).", "The formation energy is relative to ferromagnetic hcp Gd, hcp Re and graphite.", "The relaxed crystal is itself among the listed phases, one built by analogy with a form of Y₂Re₂C₃."]}, "run_times": {"relaxation_and_ground_state": ["The learned potential PET-OMat, first guess at the structure, which DFT may not use (7 atoms): 9 s on 4 vCPUs (AMD EPYC).", "Our DFT code, r²SCAN single point, 5 runs (7 atoms, spin-polarised): from 8 s (96 k-points) to 12 s (324 k-points, light settings) on 4 vCPUs (AMD EPYC), summing to 47 s.", "Our DFT code, r²SCAN single point, 16 runs (spin-polarised): from 4 s (7 atoms, 432 k-points, light settings) to 25 s (28 atoms, 100 k-points, light settings) on 16 vCPUs (AMD EPYC), summing to 2.5 min.", "Our DFT code, r²SCAN relaxation, 2 runs (spin-polarised): 13 s (7 atoms, 384 k-points, 7 steps) and 24 s (14 atoms, 512 k-points, 5 steps) on 16 vCPUs (AMD EPYC).", "Our DFT code, r²SCAN single point with band energies (14 atoms, 512 k-points, bands at 333 k-points, spin-polarised): 35 s on 16 vCPUs (AMD EPYC).", "Our DFT code, r²SCAN single point with density of states (14 atoms, 135 k-points, 1,080-point k-mesh for the density of states, spin-polarised): 14 s on 16 vCPUs (AMD EPYC).", "Our DFT code, r²SCAN+SOC single point with density of states (14 atoms, 135 k-points, 1,080-point k-mesh for the density of states): 62 s on 16 vCPUs (AMD EPYC).", "Together these used 84 vCPU-minutes."]}}